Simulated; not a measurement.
{"material": "P6/mmm YB₂(10-11) on Im-3m Na(110)", "family": "joints between two conductors", "design": {"substrate": "Na", "film": "YB2", "fit": 1}, "method": "One abrupt interface between two stoichiometric slabs in vacuum, at 0 K, with the film strained to the substrate. Indices are on the axes of each space group's standard setting. Each crystal was relaxed beforehand in r²SCAN+rVV10 in VASP. The learned potential PET-MAD ranked its faces and endings, and with D3 chose the arrangement, and but for magnetic metals and some other magnets set the film's thinning and inner displacements and each slab's far face, which DFT holds as they are. r²SCAN+rVV10 in our DFT code (PAW, 480 eV, dipole correction) relaxed up to 6 Å on each side of the interface, and the same atoms of each slab alone, for up to three pairs of endings. The values are those of the pair with the highest work of separation less the cost of its two cuts, which is the potential's less what the bare slabs gain in DFT.", "check_against_measurements": {"summary": "The works were compared with published values for 30 pairs. The 6 pairs of solid elements, whose values rest on estimated surface energies, were 0.27 J/m² off (root mean square), but the 24 of a metal on a carbide, nitride or boride, mostly measured as liquid drops and then raised by 28% (the median by which the solid metals' calculated surface energies exceed their liquids' measured surface tensions), were 1.3 J/m² too high on average, and their differences hardly beat predicting none (1.15 against 1.26 J/m²). The work functions of 41 faces, nearly all of elements, were 0.31 eV off, and 0.11 eV too low on average. Works between other compounds, and the distance, are unchecked. About a fifth of the library was added after this comparison: most of its magnets, ordered alloys and semimetals, every crystal of over 24 atoms, and those with Pr, Nd or a noble gas.", "properties": {"work of separation": {"bar": "missed, with an error in a change of 1.18 J/m², against a bar of 0.45 and 1.44 for predicting no change", "least_change_taken_as_resolved": "1.45 J/m²"}, "contact potential": {"bar": "missed, with an error in a change of 0.41 eV, against a bar of 0.30 and 0.82 for predicting no change", "least_change_taken_as_resolved": "0.45 eV"}}}, "warnings": ["Nothing tests how far the two crystals would react in time, or whether this interface could be grown. Other faces, endings or oxygen contents can give very different values."], "caution": "Some of these results are doubtful; see the notes after them.", "substrate": {"formula": "Na", "space_group": "Im-3m", "lattice_lengths_A": [4.183, 4.183, 4.183], "face": "(110)", "cells_in_the_ending": 1, "outer_planes_before_relaxing": "Na, Na at 3.0 Å", "bare_work_function_eV": 2.88}, "film": {"formula": "YB2", "space_group": "P6/mmm", "lattice_lengths_A": [3.296, 3.296, 3.86], "face": "(10-11)", "cells_in_the_ending": 1, "outer_planes_before_relaxing": "B, Y at 0.4 Å, B at 0.8 Å, B at 2.3 Å", "on_the_relaxed_bare_face": "each element's outermost atom lies at a depth of 0.0 Å for Y and 0.0 Å for B", "note": "The lattice lengths are the unstrained crystal's, and the bare levels the strained film's.", "bare_work_function_eV": 3.39}, "fit": "6 cells of YB₂(10-11) on 8 of Na(110), with [2-1-1-3] along [1-12], in 99.0 Å² and 140 atoms; the film is strained by +3.6% and +0.6% in the plane and −0.6% along its normal", "values": {"work_of_separation_J_per_m2": 1.01, "shortest_distance_across_A": 2.7, "contact_potential_eV": 0.51}, "standard_errors": {}, "definitions": {"work_of_separation_J_per_m2": "The energy to part the interface into two relaxed slabs, with the film still strained.", "shortest_distance_across_A": "The shortest distance between an atom of the substrate and one of the film.", "contact_potential_eV": "The film's work function less the substrate's, on the bare faces that join."}, "search": ["the learned potential PET-MAD, with D3's dispersion, relaxed 32 placings, and has a work of separation of 1.19 J/m² for this one", "YB₂ ends, before relaxing and in one cell of its face, in B, Y at 0.4 Å, B at 0.8 Å, B at 2.3 Å"], "other_endings": [], "bonding": "shortest distance across 2.70 Å (B–Na, the film's atom first); contacts within 1.17 times their covalent radii and 0.7 Å of both atoms' shortest: B–Na 13.1 per nm² at 2.70–2.91 Å, Y–Na 8.1 per nm² at 3.19–3.73 Å", "structure": {"cell_A": [[0.0, 10.247, 0.0], [-9.661, -3.416, 0.0], [0.0, 0.0, 38.4]], "symbols": "Na Na Na Na Na Na Na Na Na Na Na Na Na Na Na Na Na Na Na Na Na Na Na Na Na Na Na Na Na Na Na Na B Y B B Y B B Y B B Y B B Y B B Y B B Y B B Y B B Y B B Y B B Y B B Y B B Y B B Y B B Y B B Y B B Y B B Y B B Y B B Y B B Y B B Y B B Y B B Y B B Y B B Y B B Y B B Y B B Y B B Y B B Y B B Y B B Y B B Y B B Y B B Y B", "substrate_atoms": 32, "positions_from_the_learned_potential_A": [[-6.04, 1.71, 7.67], [-7.24, -0.01, 10.62], [-6.11, 1.66, 13.53], [-7.96, 0.2, 16.79], [-7.24, 5.12, 7.67], [-8.45, 3.41, 10.62], [-6.93, 5.13, 13.56], [-8.59, 3.22, 15.99], [-2.41, 1.71, 7.67], [-3.62, -0.01, 10.62], [-2.46, 1.87, 13.25], [-2.59, 0.29, 16.06], [-3.62, 5.12, 7.67], [-4.83, 3.41, 10.62], [-3.49, 5.18, 13.91], [-5.08, 2.2, 16.84], [-4.83, 8.54, 7.67], [-6.04, 6.83, 10.62], [-4.76, -1.6, 13.63], [-5.11, 6.94, 16.82], [-8.45, -1.71, 7.67], [-9.66, 6.83, 10.62], [-8.48, -1.85, 13.77], [-8.38, 6.26, 16.86], [-9.66, 1.71, 7.67], [-1.21, 3.41, 10.62], [-0.08, 4.93, 13.43], [-1.68, 3.36, 16.81], [-1.21, 8.54, 7.67], [-2.41, 6.83, 10.62], [-1.0, 8.54, 13.44], [-1.89, 7.6, 16.8], [-6.3, 5.66, 30.73], [-8.62, 7.11, 30.73], [-7.72, 4.56, 30.25], [-7.31, -1.72, 28.74], [-6.42, 6.01, 28.29], [-8.73, -2.83, 27.99], [-8.36, 6.37, 26.45], [-7.46, 3.81, 26.06], [-6.55, 6.38, 25.67], [-6.18, 5.32, 24.17], [-8.5, 6.75, 23.78], [-7.59, 4.19, 23.4], [-7.22, -1.98, 21.89], [-6.32, 5.7, 21.53], [-8.65, 7.14, 21.12], [-8.26, 6.05, 19.62], [-7.33, -1.65, 19.22], [-6.47, 6.09, 19.06], [-9.52, 4.52, 30.73], [-2.18, 9.39, 30.73], [-1.28, 6.83, 30.25], [-0.87, 0.55, 28.74], [-9.64, 4.87, 28.29], [-2.29, -0.55, 27.99], [-1.92, 8.65, 26.45], [-1.02, 6.09, 26.06], [-0.11, 8.66, 25.67], [-9.4, 4.18, 24.17], [-2.06, 9.03, 23.78], [-1.15, 6.47, 23.4], [-0.78, 0.3, 21.87], [-9.54, 4.56, 21.53], [-2.2, 9.43, 21.11], [-1.82, 8.32, 19.6], [-0.91, 0.65, 19.16], [-0.03, 8.36, 19.03], [-6.3, 0.53, 30.73], [-8.62, 1.99, 30.73], [-7.72, -0.57, 30.25], [-7.31, 3.4, 28.74], [-6.42, 0.88, 28.29], [-8.73, 2.3, 27.99], [-8.36, 1.25, 26.45], [-7.46, -1.31, 26.06], [-6.55, 1.26, 25.67], [-6.18, 0.2, 24.17], [-8.5, 1.63, 23.78], [-7.59, -0.93, 23.4], [-7.22, 3.14, 21.87], [-6.31, 0.58, 21.53], [-8.63, 2.03, 21.12], [-8.24, 0.92, 19.61], [-7.35, 3.5, 19.16], [-6.45, 0.98, 19.05], [-3.08, 6.8, 30.73], [-5.4, 8.25, 30.73], [-4.5, 5.7, 30.25], [-4.09, -0.58, 28.74], [-3.2, 7.14, 28.29], [-5.51, -1.69, 27.99], [-5.14, 7.51, 26.45], [-4.24, 4.95, 26.06], [-3.33, 7.52, 25.67], [-2.96, 6.46, 24.17], [-5.28, 7.89, 23.78], [-4.37, 5.33, 23.4], [-4.0, -0.84, 21.87], [-3.09, 6.84, 21.54], [-5.41, 8.29, 21.12], [-5.03, 7.19, 19.62], [-4.13, -0.5, 19.13], [-3.25, 7.23, 19.06], [-9.52, -0.6, 30.73], [-2.18, 4.26, 30.73], [-1.28, 1.71, 30.25], [-0.87, 5.68, 28.74], [-9.64, -0.26, 28.29], [-2.29, 4.57, 27.99], [-1.92, 3.53, 26.45], [-1.02, 0.96, 26.06], [-0.11, 3.53, 25.67], [-9.4, -0.94, 24.17], [-2.06, 3.91, 23.78], [-1.15, 1.35, 23.4], [-0.78, 5.42, 21.88], [-9.54, -0.56, 21.54], [-2.2, 4.3, 21.11], [-1.8, 3.21, 19.61], [-0.87, 5.74, 19.19], [-9.65, -0.18, 19.06], [-3.08, 1.67, 30.73], [-5.4, 3.12, 30.73], [-4.5, 0.57, 30.25], [-4.09, 4.54, 28.74], [-3.2, 2.02, 28.29], [-5.51, 3.43, 27.99], [-5.14, 2.39, 26.45], [-4.24, -0.18, 26.06], [-3.33, 2.39, 25.67], [-2.96, 1.34, 24.17], [-5.28, 2.77, 23.78], [-4.37, 0.21, 23.4], [-4.0, 4.28, 21.87], [-3.09, 1.71, 21.52], [-5.41, 3.17, 21.11], [-5.03, 2.08, 19.6], [-4.12, 4.64, 19.16], [-3.23, 2.12, 19.02]], "relaxed_positions_A": [[-6.04, 1.71, 7.67], [-7.24, -0.01, 10.62], [-6.12, 1.68, 13.48], [-7.97, 0.31, 16.78], [-7.24, 5.12, 7.67], [-8.45, 3.41, 10.62], [-6.96, 5.16, 13.47], [-8.63, 3.26, 15.78], [-2.41, 1.71, 7.67], [-3.62, -0.01, 10.62], [-2.51, 1.91, 13.15], [-2.56, 0.31, 15.86], [-3.62, 5.12, 7.67], [-4.83, 3.41, 10.62], [-3.48, 5.18, 14.01], [-5.08, 2.13, 16.82], [-4.83, 8.54, 7.67], [-6.04, 6.83, 10.62], [-4.81, -1.6, 13.65], [-5.09, 6.95, 16.82], [-8.45, -1.71, 7.67], [-9.66, 6.83, 10.62], [-8.57, -1.87, 13.83], [-8.33, 6.19, 16.84], [-9.66, 1.71, 7.67], [-1.21, 3.41, 10.62], [-0.08, 4.89, 13.34], [-1.63, 3.3, 16.78], [-1.21, 8.54, 7.67], [-2.41, 6.83, 10.62], [-1.05, 8.53, 13.38], [-1.87, 7.72, 16.83], [-6.29, 5.64, 30.73], [-8.61, 7.09, 30.74], [-7.71, 4.54, 30.25], [-7.3, -1.74, 28.75], [-6.41, 5.98, 28.3], [-8.72, -2.85, 28.0], [-8.35, 6.35, 26.45], [-7.45, 3.79, 26.07], [-6.54, 6.36, 25.68], [-6.17, 5.3, 24.18], [-8.49, 6.73, 23.79], [-7.59, 4.18, 23.4], [-7.23, -1.99, 21.9], [-6.31, 5.67, 21.55], [-8.65, 7.14, 21.13], [-8.25, 6.05, 19.67], [-7.34, -1.63, 19.23], [-6.47, 6.1, 19.1], [-9.51, 4.5, 30.73], [-2.17, 9.36, 30.74], [-1.27, 6.81, 30.25], [-0.86, 0.53, 28.75], [-9.63, 4.85, 28.3], [-2.28, -0.57, 28.0], [-1.91, 8.63, 26.45], [-1.01, 6.06, 26.07], [-0.1, 8.63, 25.68], [-9.39, 4.16, 24.18], [-2.05, 9.01, 23.79], [-1.15, 6.45, 23.4], [-0.78, 0.28, 21.88], [-9.53, 4.54, 21.54], [-2.2, 9.42, 21.12], [-1.82, 8.32, 19.67], [-0.92, 0.67, 19.15], [-0.03, 8.37, 19.07], [-6.29, 0.51, 30.73], [-8.61, 1.96, 30.74], [-7.71, -0.59, 30.25], [-7.3, 3.38, 28.75], [-6.41, 0.86, 28.3], [-8.72, 2.27, 28.0], [-8.35, 1.23, 26.45], [-7.45, -1.34, 26.07], [-6.54, 1.23, 25.68], [-6.17, 0.18, 24.18], [-8.49, 1.61, 23.79], [-7.59, -0.95, 23.41], [-7.22, 3.13, 21.88], [-6.3, 0.55, 21.55], [-8.63, 2.03, 21.12], [-8.24, 0.91, 19.67], [-7.36, 3.52, 19.16], [-6.46, 0.98, 19.09], [-3.07, 6.78, 30.73], [-5.39, 8.23, 30.74], [-4.49, 5.67, 30.25], [-4.08, -0.61, 28.75], [-3.19, 7.12, 28.3], [-5.5, -1.71, 28.0], [-5.13, 7.49, 26.45], [-4.23, 4.93, 26.07], [-3.32, 7.5, 25.68], [-2.95, 6.44, 24.18], [-5.27, 7.87, 23.79], [-4.37, 5.32, 23.4], [-4.0, -0.85, 21.88], [-3.09, 6.81, 21.55], [-5.41, 8.29, 21.13], [-5.03, 7.18, 19.68], [-4.14, -0.48, 19.14], [-3.25, 7.23, 19.1], [-9.51, -0.63, 30.73], [-2.17, 4.24, 30.74], [-1.27, 1.69, 30.25], [-0.86, 5.66, 28.75], [-9.63, -0.28, 28.3], [-2.28, 4.55, 28.0], [-1.91, 3.5, 26.45], [-1.01, 0.94, 26.07], [-0.1, 3.51, 25.68], [-9.39, -0.96, 24.18], [-2.05, 3.89, 23.79], [-1.15, 1.33, 23.4], [-0.78, 5.41, 21.89], [-9.53, -0.59, 21.55], [-2.2, 4.3, 21.12], [-1.8, 3.2, 19.66], [-0.89, 5.76, 19.2], [-9.66, -0.17, 19.1], [-3.07, 1.65, 30.73], [-5.39, 3.1, 30.74], [-4.49, 0.55, 30.25], [-4.08, 4.52, 28.75], [-3.19, 2.0, 28.3], [-5.5, 3.41, 28.0], [-5.13, 2.37, 26.45], [-4.23, -0.2, 26.07], [-3.32, 2.37, 25.68], [-2.95, 1.31, 24.18], [-5.27, 2.75, 23.79], [-4.37, 0.19, 23.4], [-4.0, 4.27, 21.88], [-3.09, 1.69, 21.53], [-5.41, 3.16, 21.12], [-5.04, 2.06, 19.66], [-4.13, 4.65, 19.16], [-3.23, 2.11, 19.06]], "largest_force_eV_per_A": 0.019}, "notes_on_the_results": {"warnings": ["The joined cell has rearranged, moving an atom of Na in Na by 1.5 Å, and another search could end elsewhere.", "In the joined cell, through much of the slab of Na, some distances between neighbours have changed by about 0.4 Å beyond any strain, so it may no longer have the structure that is named."]}, "run_times": ["structure search with the learned potential PET-MAD and D3 (140 atoms): 157 s on 16 vCPUs (Intel Xeon).", "r²SCAN+rVV10 relaxation of a slab in our DFT code, 3 runs (32 to 140 atoms): 18 to 163 s each on 16 vCPUs (AMD EPYC).", "r²SCAN+rVV10 single point of a slab in our DFT code, 3 runs (32 to 140 atoms): 22 to 195 s each on 16 vCPUs (AMD EPYC)."]}